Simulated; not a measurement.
{"property": "binding energies and charge levels of a defect pair", "host": "β-Si₃N₄", "formula": "Si3N4", "space_group": "P6_3/m", "defect": "Hf on a site of Si next to an interstitial O", "symbol": "Hf_Si–O_i", "method": "The defects' values and the gaps are calculated by DFT, and not measured. The main ones are the hybrid HSE06's, with PBE0's and r²SCAN's beside them where those were obtained. The program is the DFT code, a plane-wave PAW code, at 420 eV, with one mean-value k-point in each supercell. In every functional the cell is held at r²SCAN's lattice, and the host's sites and the distances between them are r²SCAN's. At each charge r²SCAN relaxed many starts in the small cell (sites, bonds made or broken, spins and random moves), and the best of those in the main cell. HSE06 then relaxed the best few at the charges that might be stable, with further starts where a carrier might settle on one atom. PBE0, whose gap is wider, relaxed HSE06's lowest states again. Charged cells have Kumagai and Oba's correction (Phys. Rev. B 89, 195205), by our own code, with the static permittivity. Band edges are the perfect crystal's in the same functional, a hybrid's from a coarse mesh plus r²SCAN's change to a fine one, and they aren't shifted to the measured gap. As a check of the size, r²SCAN's lowest structures were relaxed again in the large cell. There is no spin–orbit coupling, dispersion term or vibrational energy. Each run's spin is collinear and fixed. Open shells with no net spin were tried only on dangling bonds in a covalent crystal, or where some moments had turned over by themselves. Holes on separate anions were mostly tried only with parallel spins, so their net spin is undecided.", "known_error": "Against 60 measured levels of pairs, most of them in Si and none a deep one in an oxide, this method's HSE06 missed by 0.09 eV on average and by at most 0.42, so close levels or spins may be in the wrong order, and 14 of the 60 came out metastable or at or beyond a band's edge. Against 18 measured binding energies HSE06 missed by 0.21 eV on average and by at most 0.74, nearly always binding too strongly. Other functionals' values weren't checked against measurements. Levels in wide-gap oxides and nitrides are probably less sure, since they move with the share of exact exchange. The large cell moved about 95% of r²SCAN's levels and bindings by 0.09 eV or less, though it tends to move a layered host's further. Searching 61 defects again, with three times the random moves, found a lower state in HSE06 for 5 of them, by 0.2 to 0.5 eV, and at 7 of 183 stable charges.", "definitions": "The two parts are nearest neighbours of their kinds of site, and an interstitial lies beside its partner or on an atom beside it. A binding energy is the separate parts' energy less the pair's, so it's positive where they attract. At a fixed charge the parts share it in the cheapest way that their counted states allow, which may leave a hole (h⁺) or an electron (e⁻) to the crystal. At a given Fermi level each has its own stable charge, and electrons come and go at that level. A neutral defect is the lowest of its neutral state and its charged ones with their carriers given to the crystal, at the band's edge or self-trapped. Each charge has the lowest sites, shape and spin that were found for it, so a level may join states on unlike sites. Levels are thermodynamic. Stable charges, structures and unlabelled values are HSE06's. A level at or just beyond an edge is of a localised state, and may lie inside the real gap, above all where HSE06's is too narrow. Another functional's values are for the same charges, from its own valence band, and may lie outside its own gap. They're left out where no such state was obtained in it, or its lowest isn't counted. A state isn't counted if a carrier has over 30% of its weight spread on the far half of the atoms, so shallow, hydrogen-like levels are missing, and such a donor or acceptor shows as charged across the gap. Nor is one in which the host breaks down at an extreme charge, by joining its anions with more holes than the parts bring or by further atoms leaving their sites, though most that have a milder charge's shape do count, as do most pairs with v_O at +2. Such states weren't searched in full. A state's energy is its cell's less the perfect cell's, with its electrons exchanged at the valence band's top and no reservoir for its atoms. Its nearest atoms are in Å from its middle. An atom's moment is the spin in its share of the cell, which can be a neighbour's dangling bond's. A small v is a vacancy.", "notes_with_values_in_HSE06_unless_they_name_another_method": ["Some of these results are doubtful; see the notes after them."], "band_gap_eV": {"HSE06": 5.78, "PBE0": 6.54, "r2SCAN": 4.99}, "binding_energies": {"at_fixed_charge": [{"reaction": "Hf_Si(0) + O_i(0) → Hf_Si–O_i(0)", "binding_eV": {"HSE06": 1.01, "PBE0": 1.01, "r2SCAN": 1.01, "r2SCAN_in_the_large_cell": 1.0}}, {"reaction": "Hf_Si(0) + O_i(-2) → Hf_Si–O_i(-2)", "binding_eV": {"HSE06": 1.29, "PBE0": 1.29, "r2SCAN": 1.31, "r2SCAN_in_the_large_cell": 1.27}}], "by_fermi_level_in_HSE06": [{"fermi_level": "the valence band's top", "reaction": "Hf_Si(0) + O_i(+1) + e⁻ → Hf_Si–O_i(0)", "binding_eV": {"HSE06": 0.94}}, {"fermi_level": "mid-gap", "reaction": "Hf_Si(0) + O_i(-2) → Hf_Si–O_i(-2)", "binding_eV": {"HSE06": 1.29}}, {"fermi_level": "the conduction band's bottom", "reaction": "Hf_Si(-2) + O_i(-2) → Hf_Si–O_i(-2) + 2 e⁻", "binding_eV": {"HSE06": -0.48}}], "between_neutral_defects_in_HSE06": {"binding_eV": {"HSE06": 1.01}, "with_their_carriers_in_the_crystal": []}}, "stable_charges_in_HSE06": [0, -2], "charge_transition_levels": [{"transition": "(0/-2)", "above_valence_band_eV": {"HSE06": 2.34, "PBE0": 2.72, "r2SCAN": 1.63, "r2SCAN_in_the_large_cell": 1.62}, "below_conduction_band_in_HSE06_eV": 3.44}], "levels_of_metastable_charges_between": [{"transition": "(0/-1)", "above_valence_band_eV": {"HSE06": 2.63, "r2SCAN": 1.81}, "below_conduction_band_in_HSE06_eV": 3.14}, {"transition": "(-1/-2)", "above_valence_band_eV": {"HSE06": 2.04, "r2SCAN": 1.44}, "below_conduction_band_in_HSE06_eV": 3.73}], "parts_alone": {"Hf_Si": {"stable_charges_in_HSE06": [0, -1, -2], "charge_transition_levels": [{"transition": "(0/-1)", "above_valence_band_eV": {"HSE06": 4.73, "PBE0": 5.12, "r2SCAN": 4.09, "r2SCAN_in_the_large_cell": 4.1}, "below_conduction_band_in_HSE06_eV": 1.04}, {"transition": "(-1/-2)", "above_valence_band_eV": {"HSE06": 5.06, "PBE0": 5.44, "r2SCAN": 4.46, "r2SCAN_in_the_large_cell": 4.47}, "below_conduction_band_in_HSE06_eV": 0.72}]}, "O_i": {"stable_charges_in_HSE06": [1, 0, -2], "charge_transition_levels": [{"transition": "(+1/0)", "above_valence_band_eV": {"HSE06": 0.08, "PBE0": 0.46, "r2SCAN": -0.55, "r2SCAN_in_the_large_cell": -0.53}, "below_conduction_band_in_HSE06_eV": 5.7}, {"transition": "(0/-2)", "above_valence_band_eV": {"HSE06": 2.48, "PBE0": 2.86, "r2SCAN": 1.78, "r2SCAN_in_the_large_cell": 1.76}, "below_conduction_band_in_HSE06_eV": 3.3}], "levels_of_metastable_charges_between": [{"transition": "(0/-1)", "above_valence_band_eV": {"HSE06": 2.54, "PBE0": 2.92, "r2SCAN": 1.73, "r2SCAN_in_the_large_cell": 1.73}, "below_conduction_band_in_HSE06_eV": 3.24}, {"transition": "(-1/-2)", "above_valence_band_eV": {"HSE06": 2.41, "PBE0": 2.8, "r2SCAN": 1.82, "r2SCAN_in_the_large_cell": 1.79}, "below_conduction_band_in_HSE06_eV": 3.36}]}}, "states": [{"method": "HSE06", "charge": 2, "stable_for_fermi_levels_eV": null, "net_spin_μB": 0, "structure": "One Hf lies between the sites, with 5 N at 2.02 to 2.90 Å and 1 O at 2.77 Å. One O lies 0.81 Å from a 4-fold site of Si, with 1 N at 1.19 Å and 1 Hf at 2.77 Å. Those two atoms are 2.77 Å apart.", "energy_eV": {"HSE06": -15647.825}, "of_which_Kumagai_Oba_correction_eV": 1.301}, {"method": "HSE06", "charge": 1, "stable_for_fermi_levels_eV": null, "net_spin_μB": 1, "structure": "One Hf lies on a 4-fold site of Si, with 5 N at 1.98 to 2.82 Å and 1 O at 2.00 Å. One O lies between the sites, with 1 N at 1.46 Å and 1 Hf at 2.00 Å. Those two atoms are 2.00 Å apart. Its largest moments, in μB, are 0.59 on N.", "energy_eV": {"HSE06": -15648.511}, "of_which_Kumagai_Oba_correction_eV": 0.439}, {"method": "HSE06", "charge": 0, "stable_for_fermi_levels_eV": [0.0, 2.34], "net_spin_μB": 0, "structure": "One Hf lies on a 4-fold site of Si, with 5 N at 1.99 to 2.77 Å and 1 O at 2.02 Å. One O lies between the sites, with 1 N at 1.46 Å and 1 Hf at 2.02 Å. Those two atoms are 2.02 Å apart.", "energy_eV": {"HSE06": -15648.601}, "of_which_Kumagai_Oba_correction_eV": 0, "nearest_atoms": ["Hf 1.01 -0.04 0.00", "O -1.01 0.04 0.00", "N -0.66 -1.38 0.00", "N 1.06 0.85 -1.78", "N 1.05 0.85 1.78", "N 2.43 -1.48 0.00"], "next_state_found": {"method": "HSE06", "higher_by_eV": {"HSE06": 0.54}, "net_spin_μB": 0, "structure": "One Hf lies on a 4-fold site of Si, with 5 N at 2.01 to 2.80 Å and 1 O at 2.23 Å. One O lies between the sites, with 1 N at 1.39 Å, 1 Si at 1.66 Å and 1 Hf at 2.23 Å. Those two atoms are 2.23 Å apart. Of the host's other atoms, these have drawn apart: Si–N from 1.73 to 2.68 Å."}}, {"method": "HSE06", "charge": -1, "stable_for_fermi_levels_eV": null, "net_spin_μB": 1, "structure": "One Hf lies on a 4-fold site of Si, with 4 N at 2.00 to 2.08 Å and 1 O at 2.05 Å. One O lies between the sites, with 1 Si at 1.79 Å, 1 Hf at 2.05 Å and 1 N at 2.06 Å. Those two atoms are 2.05 Å apart. Its largest moments, in μB, are 0.49 on O and 0.46 on N.", "energy_eV": {"HSE06": -15645.969}, "of_which_Kumagai_Oba_correction_eV": -0.04}, {"method": "HSE06", "charge": -2, "stable_for_fermi_levels_eV": [2.34, 5.78], "net_spin_μB": 0, "structure": "One Hf lies 0.47 Å from a 4-fold site of Si, with 5 N at 2.00 to 2.95 Å and 1 O at 2.05 Å. One O lies between the sites, with 1 Si at 1.62 Å and 1 Hf at 2.05 Å. Those two atoms are 2.05 Å apart. Of the host's other atoms, these have drawn apart: Si–N from 1.73 to 2.76 Å.", "energy_eV": {"HSE06": -15643.925}, "of_which_Kumagai_Oba_correction_eV": 0.322, "nearest_atoms": ["Hf 0.97 -0.32 0.00", "O -0.97 0.32 0.00", "Si -2.38 -0.49 0.00", "N 1.44 0.55 1.74", "N 1.44 0.54 -1.75", "N -0.06 -2.06 0.00", "N 2.72 -1.64 0.00"], "next_state_found": {"method": "HSE06", "higher_by_eV": {"HSE06": 0.13}, "net_spin_μB": 0, "structure": "One Hf lies on a 4-fold site of Si, with 4 N at 2.01 to 2.11 Å and 1 O at 2.11 Å. One O lies between the sites, with 2 Si at 1.76 to 1.88 Å, 1 Hf at 2.11 Å and 1 N at 2.23 Å. Those two atoms are 2.11 Å apart. Of the host's other atoms, these have drawn together: N–Si from 3.11 to 2.00 Å."}}], "search": {"charges_tried": [-6, -5, -4, -3, -2, -1, 0, 1, 2], "r2SCAN_relaxations_in_the_small_cell": 573, "r2SCAN_relaxations_in_the_main_cell": 75, "HSE06_relaxations": 32}, "host_crystal": {"lattice": "relaxed in r²SCAN", "primitive_cell_Å": ["0.0000 0.0000 -2.9056", "3.8027 -6.5865 0.0000", "-7.6055 0.0000 0.0000"], "atoms_Å": ["Si -4.0126 -3.9121 -2.1792", "Si 0.2099 -2.6744 -0.7264", "Si 1.3817 -5.4311 -0.7264", "Si -5.1844 -1.1554 -2.1792", "Si -2.2112 -1.5190 -2.1792", "Si -1.5916 -5.0676 -0.7264", "N -3.8027 -2.1955 -2.1792", "N 0.0000 -4.3910 -0.7264", "N -2.4278 -4.6168 -2.1792", "N -1.3750 -1.9697 -0.7264", "N -4.8211 -4.4109 -0.7264", "N 1.0184 -2.1756 -2.1792", "N 1.4094 -6.3806 -2.1792", "N -5.2121 -0.2059 -0.7264"], "static_permittivity_in_r2SCAN_xx_yy_zz": [7.7, 7.7, 7.7], "supercells": {"small": {"atoms": 84, "nearest_image_Å": 9.6}, "main": {"atoms": 168, "nearest_image_Å": 13.2, "matrix": [[0, 2, 1], [0, 1, -1], [-4, -1, 0]], "k_point": [0.105, -0.188, -0.292]}, "large": {"atoms": 336, "nearest_image_Å": 16.3}}}, "notes_on_the_results": {"notes_with_values_in_HSE06_unless_they_name_another_method": ["As the cell gives it, Hf_Si–O_i would also take the charge -4 within 0.3 eV of the conduction band. That isn't counted, as those electrons may be the host's own, and so may those of any level as near to that band.", "Hf_Si(-2) has more electrons than such parts usually hold, near the conduction band, so some may be the host's own.", "Hf_Si(-5) has a state in which atoms of the host have left their sites to take the further electrons, which isn't counted. It would lie under the more positive charges for a Fermi level above 5.63 eV.", "Hf_Si(-4) has a state in which atoms of the host have left their sites to take the further electrons, which isn't counted. It would lie under the more positive charges for a Fermi level above 5.66 eV.", "O_i(-2) has more of the host's atoms off their sites than at 0, so its further carriers may be held by the rearranged host as much as by the defect."]}, "run_times": ["search of many r²SCAN relaxations, four at a time, in the small cell, 13 runs (84 to 85 atoms): 663 to 1,557 s each on 16 vCPUs (AMD EPYC).", "r²SCAN relaxation, in the main cell, 76 runs: 36 to 222 s each on 8 vCPUs (AMD EPYC, Intel Xeon).", "HSE06 band edges, in the primitive cell (14 atoms): 13 s on 32 vCPUs (AMD EPYC).", "r²SCAN band edges, in the primitive cell, 2 runs (14 atoms): 4 to 16 s each on 32 vCPUs (AMD EPYC).", "HSE06 relaxation, in the main cell, 33 runs: 5 to 13 s each on one H100.", "r²SCAN relaxation, in the large cell: 35 s on 32 vCPUs (AMD EPYC).", "r²SCAN relaxation, in the large cell, 4 runs: 5 to 13 s each on one H100.", "PBE0 relaxation, in the main cell, 5 runs: 5 to 10 s each on one H100.", "PBE0 band edges, in the primitive cell (14 atoms): 11 s on 32 vCPUs (AMD EPYC)."]}